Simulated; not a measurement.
{"formula": "NaLiO2", "space_group": "P6_3/mmc", "property": "refractive index and optical absorption", "method": {"name": "r²SCAN by independent particles, moved to HSE06's gap, without excitons, local fields, phonons or spin–orbit coupling", "program": "dft", "known_error": "In our tests on 54 crystals with direct gaps over 1.2 eV, it missed the refractive index measured below the gap by 3% on average, while Abbe numbers were about a quarter too high, and absorption near the edge was often only half the measured."}, "notes": ["Local fields, which are strong in a molecule or a molecular ion, would lower the index most along its bonds, and can halve the birefringence.", "The onsets share the error of HSE06's gap. In our tests on 150 semiconductors to which it gave 1 to 4 eV, HSE06 missed the measured gap by 0.3 eV on average, and was up to about 1 eV too narrow in ionic ones.", "The remaining notes are on the crystal's structure and ground state.", "The gap in r²SCAN is typically 20 to 30% too narrow, by our tests."], "values": {"refractive_index_at_long_wavelengths": 1.57, "electronic_permittivity": 2.48, "refractive_index_at_589_nm": 1.59, "refractive_index_at_589_nm_by_polarisation": {"across c": 1.5, "along c": 1.76}, "birefringence_at_long_wavelengths": 0.249, "birefringence_at_589_nm": 0.256, "abbe_number": 37, "onset_of_direct_absorption_at_1_per_μm_eV": 3.73, "onset_above_band_gap_eV": 0.02, "onset_of_direct_absorption_at_10_per_μm_eV": 6.65, "direct_absorption_at_589_nm_per_μm": 0, "efficiency_of_an_ideal_solar_cell_0.5_μm_thick_by_direct_absorption_percent": 0.4}, "structure": {"cell": {"a": 3.274, "c": 8.652}, "sites": [["Na", "2a", 0, 0, 0], ["Li", "2c", "1/3", "2/3", 0.25], ["O", "4f", "1/3", "2/3", 0.6626]], "relaxed_in": "r²SCAN", "starting_structure": "a calculated one, made by putting other elements into a structure from the Materials Project or the Crystallography Open Database and relaxing it with the learned potential PET-OMat"}, "ground_state": {"method": "r²SCAN", "program": "dft", "energy_above_hull_meV_per_atom": 0, "magnetic_order": "none"}, "notes_on_the_results": {"notes": ["Every transition is moved up by 1.44 eV, which makes the least direct gap 3.71 eV, as in HSE06. That is also its band gap.", "The transition across r²SCAN's least direct gap, at Γ, is weak: its Kane energy 2|p|²/m is 0.86 eV, as a mean over polarisations (1.3 across c and 0.00 along c). That is summed over the 2 transitions within about 0.03 eV of the lowest. No transition at that point up to 3.0 eV higher has a mean Kane energy of 1 eV.", "Some polarisation reaches 1 per μm at 3.72 eV, and at 4.53 eV all of them do, a spread of 0.81 eV. By axis, it is first reached at 3.72 eV across c and 4.53 eV along c.", "Up to 11 eV, the mean ε₂, smoothed by 0.1 eV, has a peak of 1.2 at 7.2 eV."]}, "run_times": {"this_property": ["HSE06 single point with band energies (8 atoms, 147 k-points, bands at 3 k-points): 6 s on 16 vCPUs (AMD EPYC).", "r²SCAN single point with independent-particle optics (8 atoms, 324 k-points, 45 bands, k·p interpolation between the k-points): 28 s on 4 vCPUs (Intel Xeon).", "r²SCAN single point with independent-particle optics (8 atoms, 324 k-points, 1 k-point for the optics, 12 empty bands): 7 s on 4 vCPUs (Intel Xeon).", "Together these used 3.9 vCPU-minutes."]}}